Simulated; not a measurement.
{"formula": "AgFeSe2", "space_group": "I-42d", "property": "the gap and the moments in HISS, a hybrid with two range separations", "method": {"name": "a middle-range hybrid, starting from the crystal as relaxed in r²SCAN", "program": "dft", "run_in": "HISS", "in_general": "HISS has exact exchange only at middle range (Lucero et al., 2012). Spin–orbit coupling and zero-point motion are left out. Allowing for those, in our tests it usually beat HSE06 in main-group semiconductors above 1.5 eV (tetrahedral ones mostly within 0.3), copper and silver halides, and wide-gap ionic crystals, though there it stays too narrow. Narrower gaps were too wide, and transition-metal oxides' by up to 3 eV. The DFT code gives the levels and the moments, and our own scripts find the band edges among them.", "caveats": ["The authors of HISS fitted its three parameters partly to the band gaps of a small set of solids, and this crystal may have been among them."]}, "notes": ["The DFT code calculated the crystal as relaxed in r²SCAN, with no atom moved and in its magnetic order, in HISS, which has exact exchange only at middle range, on PBE: at most 36%, where two electrons are 0.8 Å apart, and none where they meet or are far apart."], "values": {"band_gap_by_HISS_in_eV": 2.06, "excess_of_the_least_direct_gap_over_the_band_gap_by_HISS_in_eV": 0.13}, "structure": {"cell": {"a": 5.924, "c": 10.952}, "sites": [["Ag", "4a", 0, 0, 0], ["Fe", "4b", 0, 0, 0.5], ["Se", "8d", 0.2891, 0.25, 0.125]], "relaxed_in": "r²SCAN", "starting_structure": "a calculated one from the Alexandria database"}, "notes_on_the_results": {"notes": ["Band gap (HISS): 2.06 eV, indirect, from the zone-boundary point k = (0.5, 0.5, 0) to the zone-boundary point k = (0.5, 0, 0.5). The least direct gap is 2.20 eV, at the zone-boundary point k = (0.5, 0.5, 0). r²SCAN's own gap is 0.68 eV, from the zone-boundary point k = (0.5, 0.5, 0) to the zone-boundary point k = (0, 0, 1), and its least direct gap is 0.96 eV. Here k is in the reciprocal axes of the conventional cell.", "Moments in HISS: Fe 3.80 (3.45 before) μB, with a net moment of 0.00 μB per formula unit."]}, "run_times": {"this_calculation": ["HISS single point with band energies (8 atoms, 32 k-points, bands at 5 k-points, spin-polarised): 2.1 min on 16 vCPUs (Intel Xeon)."]}}